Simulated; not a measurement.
{"formula": "LaNiO3", "space_group": "R-3c", "property": "phonon-limited electrical resistivity", "method": {"name": "An attempt at harmonic phonons and their coupling to each spin's electrons by linear response in PBEsol, without spin–orbit coupling", "program": "dft", "known_error": "It leaves out magnons and disorder of the spins, and in our tests it gave 0.24 to 0.79 times the measured resistivities of seven magnets that are ordered at 300 K, and Fe's current a polarisation of 21%, against 77% measured in a film (arXiv:2412.20531)."}, "notes": ["It's in PBEsol since the DFT code's linear response in r²SCAN doesn't take magnets.", "The remaining notes are on the crystal's structure and ground state.", "Without a U, r²SCAN can turn an insulating oxide or halide with moments into a metal.", "r²SCAN can give a metal moments that are too large, or that the real one lacks, and can choose the wrong order."], "caution": "The crystal's structure or ground state is in some doubt; see the notes after the results.", "structure": {"cell": {"a": 5.461, "c": 13.083}, "sites": [["La", "6a", 0, 0, 0.25], ["Ni", "6b", 0, 0, 0], ["O", "18e", 0.447, 0, 0.25]], "relaxed_in": "r²SCAN", "starting_structure": "a measured one from the Crystallography Open Database"}, "values": {"resistivity_300K_microohm_cm": null}, "measured": ["The measured resistivity is 125 μΩ cm, at 300 K, by a four-probe method, on a single crystal (Zhang et al., arXiv:1705.00570, 2017).", "A measured resistivity includes scattering by defects, and in a magnet by spins."], "ground_state": {"method": "r²SCAN", "program": "dft", "energy_above_hull_meV_per_atom": 0, "magnetic_order": "ferromagnetic"}, "notes_on_the_results": {"notes": ["No value is given. PBEsol loses its moments, so the response would be of another state than the ground state's. Either state may be the real one.", "The remaining notes are on the crystal's structure and ground state.", "The Ni ions lie on a symmetry axis and, by a rough count from the net moment, may have their d level partly filled, and no run started from a Jahn–Teller distortion that alternates from ion to ion. So r²SCAN could have missed a gap that needs such a distortion, or an order of the orbitals or charges."]}, "run_times": {"this_property": ["PBEsol single point, 3 runs (10 atoms): from 9 s (108 k-points, spin-polarised) to 28 s (1,024 k-points, spin-polarised) on 4 vCPUs (AMD EPYC), summing to 49 s.", "PBEsol relaxation (10 atoms, 7×7×7 k-mesh, 6 steps): 13 s on 4 vCPUs (AMD EPYC).", "Together these used 4.1 vCPU-minutes."]}}